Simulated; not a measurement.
{"formula": "La2AgSi2", "space_group": "C2/m", "property": "relaxed structure and formation energy", "method": {"name": "r²SCAN", "program": "dft", "known_error": "On alloys and other crystals with few anions or none in our tests, it missed measured formation enthalpies by 0.05 eV per atom and volumes by 1.5% on average. Its competing phases and elements may have used any of our builds. Put on one zero, their energies agreed within 0.13 meV per atom in nine of ten, but about one magnetic run in fifty ended in another state."}, "notes": ["A learned potential took the relaxation's first steps, and DFT finished it. No distortion of lower symmetry was looked for, except any that an order of spins or orbitals brings, so the crystal may be unstable against one.", "In our tests the cohesive energies of 22 transition metals missed by 0.4 eV per atom on average, and a compound carries its elements' errors in proportion.", "The states at the Fermi level are averaged over about 0.1 eV.", "A label such as La1 counts that element's sites, in the structure's order.", "The formation energy is relative to double hcp La, fcc Ag and diamond Si.", "Our list of phases has no other structure of this formula, so none was compared."], "structure": {"cell": {"a": 11.324, "b": 4.465, "c": 11.148, "beta": 119.24}, "sites": [["La", "4i", 0.1084, 0, 0.4115], ["La", "4i", 0.2893, 0, 0.8448], ["Ag", "4i", 0.4362, 0, 0.1813], ["Si", "4i", 0.0389, 0, 0.9187], ["Si", "4i", 0.3924, 0, 0.3918]], "relaxed_in": "r²SCAN", "before_relaxation": {"source": "a calculated one from the Alexandria database", "space_group": "C2/m", "cell": {"a": 11.182, "b": 4.494, "c": 11.175, "beta": 119.56}, "sites": [["La", "4i", 0.1058, 0, 0.411], ["La", "4i", 0.2894, 0, 0.8465], ["Ag", "4i", 0.4337, 0, 0.1807], ["Si", "4i", 0.0385, 0, 0.918], ["Si", "4i", 0.3872, 0, 0.3913]]}}, "values": {"formation_energy_eV_per_atom": -0.675, "energy_above_hull_meV_per_atom": 22, "cohesive_energy_eV_per_atom": 4.69, "band_gap_eV": 0.0, "states_at_fermi_level_per_eV_per_atom": 0.19, "unenhanced_sommerfeld_coefficient_mJ_per_K2_per_mol_of_atoms": 0.45, "density_g_per_cm3": 5.97, "volume_Å3_per_atom": 24.59, "magnetic_order": "antiferromagnetic", "kind_of_order_is_decided_in_this_method": true, "net_moment_μB_per_formula_unit": 0.0, "dimensions_of_bonding": 3, "is_polar": false, "nearest_neighbours_Å": {"Si–Si": 2.37, "Ag–Si": 2.57, "La–Si": 3.13, "La–Ag": 3.24}, "neighbours": {"La1": "6 Si at 3.13 to 3.33 Å, 2 Ag at 3.24 Å and 4 La (2 at 3.60, 1 at 3.83 and 1 at 3.99 Å)", "La2": "4 Ag (1 at 3.26, 1 at 3.28 and 2 at 3.30 Å), 7 Si at 3.27 to 3.37 Å and 1 La at 3.99 Å", "Ag": "3 Si (2 at 2.57 and 1 at 2.62 Å) and 6 La at 3.24 to 3.30 Å", "Si1": "1 Si at 2.37 Å, 2 Ag at 2.57 Å and 6 La at 3.21 to 3.37 Å", "Si2": "1 Si at 2.45 Å, 1 Ag at 2.62 Å (Si–Si–Ag 110°) and 7 La at 3.13 to 3.33 Å"}, "lowest_mixture_of_other_formulas": [{"formula": "LaAgSi", "space_group": "P6_3/mmc", "share_of_atoms": 0.6, "formation_energy_eV_per_atom": -0.622, "structure_is_by_analogy": true}, {"formula": "LaSi", "space_group": "Cmcm", "share_of_atoms": 0.4, "formation_energy_eV_per_atom": -0.809, "structure_is_from": "the Materials Project"}], "energy_above_that_mixture_meV_per_atom": 22}, "notes_on_the_results": {"notes": ["The hull is built from a list of measured and predicted phases of these elements, in the same method. Most of those were relaxed by a learned potential and then loosely by DFT, which in a few left the potential's cell as it was. Unlike the crystal, the competing phases and elements weren't searched for opposed orders of spins that no one atom holds, which could lower some of them.", "The relaxed crystal is itself among the listed phases, one from Alexandria.", "Each spin is spread over several atoms or lies between them. The spin density's absolute value adds up to 0.61 μB per formula unit, and the moments within atomic spheres, without their signs, to 0.08. The state that counts as parallel spins has a net moment of 0.85 μB per formula unit. DFT often gives a metal weak moments that the real one lacks, so this one's may not be real.", "It has no gap, as the valence and conduction bands overlap, by at least 0.50 eV."]}, "run_times": {"relaxation_and_ground_state": ["The learned potential PET-MAD, first guess at the structure, which DFT may not use (10 atoms): 11 s on 4 vCPUs (AMD EPYC).", "r²SCAN single point, 2 runs (10 atoms): 11 s (128 k-points, light settings) and 22 s (40 k-points, spin-polarised) on 4 vCPUs (AMD EPYC).", "r²SCAN single point, 18 runs (spin-polarised): from 8 s (10 atoms, 192 k-points, light settings) to 45 s (20 atoms, 256 k-points) on 16 vCPUs (AMD EPYC), summing to 7.4 min.", "r²SCAN relaxation (10 atoms, 196 k-points, spin-polarised, 6 steps): 33 s on 16 vCPUs (AMD EPYC).", "r²SCAN single point, 25 runs (spin-polarised): from 18 s (10 atoms, 100 k-points, light settings) to 5.9 min (20 atoms, 256 k-points) on 4 vCPUs (Intel Xeon), summing to 35 min.", "r²SCAN relaxation (10 atoms, 196 k-points, spin-polarised, 6 steps): 7.9 min on 4 vCPUs (Intel Xeon).", "r²SCAN single point with band energies, 3 runs (10 atoms, 450 k-points, spin-polarised): from 5.1 min (bands at 44 k-points) to 12 min (bands at 278 k-points) on 4 vCPUs (Intel Xeon), summing to 23 min.", "Together these used 6.6 vCPU-hours."]}}